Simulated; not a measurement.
{"formula": "ZrMo2", "space_group": "Fd-3m", "property": "the elastic constants, and the bulk, shear and Young's moduli", "method": {"name": "small strains, starting from the crystal as relaxed in OFR2", "program": "VASP 6.6.1", "run_in": "OFR2", "as_run": ["VASP strained the relaxed crystal, in OFR2."], "in_general": "The cell is strained slightly along each independent direction, its atoms are relaxed, and the elastic constants are read from the stresses, in the ground state's own method and magnetic order. The moduli are Hill's means for a dense polycrystal at 0 K. They say how a perfect crystal gives at first, and nothing of when it yields or breaks. Our DFT code, VASP or ABINIT gives the forces and stresses, and our own scripts fit the constants to them. Outside our DFT code they also relax the atoms, and they correct VASP's stress for its cutoff."}, "notes": ["VASP strained the relaxed crystal, in OFR2."], "structure": {"origin_choice": 2, "cell": {"a": 7.558}, "sites": [["Zr", "8a", 0.125, 0.125, 0.125], ["Mo", "16d", 0.5, 0.5, 0.5]], "relaxed_in": "OFR2", "starting_structure": "a measured one from the Crystallography Open Database"}, "values": {"bulk_modulus_in_GPa": 201, "shear_modulus_in_GPa": 64, "Young's_modulus_in_GPa": 173}, "notes_on_the_results": {"notes": ["Elastic constants in GPa (atoms relaxed under strains of about 2%): C₁₁ = 275, C₁₂ = 164, C₄₄ = 69.8.", "A polycrystal, by Hill's mean: bulk modulus 201 GPa, shear modulus 63.7 GPa, Young's modulus 173 GPa, Poisson's ratio 0.36."]}, "run_times": {"this_calculation": ["The learned potential PET-OMat, finite-difference Hessian to precondition DFT's relaxation, 2 runs (6 atoms): 6 s each on 4 vCPUs (AMD EPYC).", "VASP, OFR2 relaxation in a fixed cell for the elastic constants, 2 runs (6 atoms, 13×13×13 k-mesh): 29 min (2 steps) and 38 min (3 steps) on 32 vCPUs (Intel Xeon).", "Together these used 36 vCPU-hours."]}}